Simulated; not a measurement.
{"formula": "C16H14K2N6O5", "space_group": "C2", "property": "refractive index and optical absorption", "method": {"name": "r²SCAN+rVV10 by independent particles, moved to HSE06's gap, without excitons, local fields, phonons or spin–orbit coupling", "program": "dft", "known_error": "In our tests on 54 crystals with direct gaps over 1.2 eV, it missed the refractive index measured below the gap by 3% on average, while Abbe numbers were about a quarter too high, and absorption near the edge was often only half the measured."}, "notes": ["Local fields would lower the index and the absorption most for light polarised perpendicular to its layers. In our tests on four layered semiconductors, that index less the one within the layers was 0.2 to 0.6 too high, so a large birefringence may be half the real one, and a small one many times too small or of the wrong sign.", "Coordinates of k are in the reciprocal axes of the conventional cell.", "The remaining notes are on the crystal's structure and ground state.", "The gap in r²SCAN+rVV10 is typically 20 to 30% too narrow, by our tests."], "structure": {"cell": {"a": 11.877, "b": 4.532, "c": 17.212, "beta": 106.69}, "sites": [["K", "4c", 0.1185, -0.0122, 0.9302], ["C", "4c", 0.0072, 0.7116, 0.3872], ["C", "4c", 0.0297, 0.8861, 0.3263], ["C", "4c", 0.0978, 0.5344, 0.4312], ["C", "4c", 0.1403, 0.8798, 0.312], ["C", "4c", 0.1925, 0.9543, 0.1283], ["C", "4c", 0.212, 0.1414, 0.2056], ["C", "4c", 0.2085, 0.5306, 0.4161], ["C", "4c", 0.2326, 0.7027, 0.3564], ["O", "2a", 0, 0.3696, 0], ["O", "4c", 0.1082, 0.7758, 0.1118], ["O", "4c", 0.2365, 0.5003, 0.9119], ["N", "4c", 0.021, 0.1909, 0.228], ["N", "4c", 0.0404, 0.0805, 0.7274], ["N", "4c", 0.1301, 0.0757, 0.2508], ["H", "4c", 0.0485, 0.5034, 0.0409], ["H", "4c", 0.0779, 0.7132, 0.6014], ["H", "4c", 0.0848, 0.3916, 0.4784], ["H", "4c", 0.2024, 0.374, 0.1886], ["H", "4c", 0.1835, 0.1964, 0.6567], ["H", "4c", 0.1987, 0.6042, 0.7557], ["H", "4c", 0.2239, 0.8877, 0.547]], "relaxed_in": "r²SCAN+rVV10", "starting_structure": "a measured one from the Crystallography Open Database"}, "values": {"refractive_index_at_long_wavelengths": 1.74, "electronic_permittivity": 3.04, "refractive_index_at_589_nm": 1.79, "refractive_index_at_589_nm_by_polarisation": {"along b": 1.72, "at 38° from c": 1.76, "at 22° from a": 1.89}, "birefringence_at_long_wavelengths": 0.148, "birefringence_at_589_nm": 0.165, "abbe_number": 21, "onset_of_direct_absorption_at_1_per_μm_eV": 4.35, "onset_above_band_gap_eV": 0.25, "onset_of_direct_absorption_at_10_per_μm_eV": 4.35, "direct_absorption_at_589_nm_per_μm": 0, "efficiency_of_an_ideal_solar_cell_0.5_μm_thick_by_direct_absorption_percent": 0.0}, "ground_state": {"method": "r²SCAN+rVV10", "program": "dft", "energy_above_hull_meV_per_atom": 212, "magnetic_order": "none"}, "notes_on_the_results": {"notes": ["Every transition is moved up by 0.86 eV, which makes the least direct gap 4.35 eV, as in HSE06. The band gap in HSE06 is 4.10 eV, and without phonons nothing is absorbed between the two.", "The transition across r²SCAN+rVV10's least direct gap, at a point near k = (1, 0.2, −0.17), is weak: its Kane energy 2|p|²/m is 0.67 eV, as a mean over polarisations. The first transition at that point whose mean Kane energy is 1 eV or more lies 0.84 eV higher. But absorption is strong just above that gap, so the transition across the least direct gap doesn't describe the edge.", "Some polarisation reaches 1 per μm at 4.35 eV, and at 4.54 eV all of them do, a spread of 0.19 eV. The first polarisation lies at 13° from a and the last nearly perpendicular to the ab plane, 83° apart.", "Up to 11 eV, the mean ε₂, smoothed, has 7 peaks, of which the lowest in energy and the most prominent are 2.3 at 4.5 eV, 3.5 at 5.0 eV, 2.5 at 6.7 eV and 2.0 at 7.9 eV.", "The onsets share the error of HSE06's gap. In our tests on crystals other than halides to which it gave 4 to 6 eV, HSE06 missed 14 measured band gaps by 0.4 eV on average, nearly always too narrow, and 28 edges of absorption by as much, either way.", "The remaining notes are on the crystal's structure and ground state.", "Its volume ends 7% smaller than in the measured structure from which it began. The calculation leaves out thermal and zero-point expansion."]}, "run_times": {"this_property": ["HSE06 single point with band energies (43 atoms, 15 k-points, bands at 6 k-points): 54 s on 16 vCPUs (AMD EPYC).", "r²SCAN+rVV10 single point with independent-particle optics, 2 runs (43 atoms, 36 k-points): 40 s (1 k-point for the optics, 61 empty bands) and 6.0 min (106 empty bands) on 16 vCPUs (AMD EPYC).", "Together these used 2.0 vCPU-hours."]}}